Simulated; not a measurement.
{"property": "capture of carriers at a defect's level", "host": "zinc-blende GaAs", "formula": "GaAs", "space_group": "F-43m", "defect": "Si on a site of Ga next to Te on a site of As", "symbol": "Si_Ga–Te_As", "level": "(+1/0)", "series": ["Capture at the levels of Si_Ga–Te_As in zinc-blende GaAs", "Capture at the (+1/0) level of Si_Ga in zinc-blende GaAs, alone and with a neighbouring defect", "Capture at the (+1/0) level of Te_As in zinc-blende GaAs, alone and with a neighbouring defect"], "method": "Every value is calculated by DFT, and not measured, in our plane-wave PAW DFT code. Each is under its method's name: the screened hybrid HSE06; DD-r²SCAN, which is r²SCAN with a share of 1/ε∞ = 0.086 of unscreened exact exchange; the middle-range hybrid HISS; or plain r²SCAN, whose gap is too narrow. The cell has 216 sites, on r²SCAN's lattice, with one mean-value k-point and smooth cutoffs centred on 300 eV (HSE06 and HISS) and 360 eV (DD-r²SCAN and r²SCAN). The defect's runs and the band edges take large frozen cores for As. Each charge's start came from a search of many sites, shapes and spins in r²SCAN and HSE06, on an earlier build. HSE06 relaxed those starts. To find two states that a downhill path joins, one charge's structure is then given the other charge and relaxed. Each method relaxed both states at those spins, and followed each along the line through the minima, with closed shells kept unpolarised. Lower electronic states were searched for at both minima's structures, and not at the other points. The points take a looser SCF tolerance than the default, which moved a test's energy by under 0.2 meV. Where the carrier leaves its orbital on the defect, the difference of the two curves is extended as a straight line. Levels have Kumagai and Oba's correction (Phys. Rev. B 89, 195205), and count from that method's own band edges. The ions beyond the cell are added, as a second vibration that a point charge displaces, to the relaxation energies, Huang–Rhys factors, light, barriers and cross-sections. Cross-sections follow Alkauskas, Yan and Van de Walle (Phys. Rev. B 90, 075202), on each method's anharmonic curves. All take HSE06's electron–phonon coupling with the bands within 26 meV of the edge, uncorrected for the cell's charge, and a point charge's Sommerfeld factor at HSE06's harmonic mean mass. That analysis is by our own code. There is no spin–orbit coupling, dispersion term, vibrational entropy or narrowing of the gap by vibrations.", "lab_check": {"result": "This kind missed most of the marks that were set before it was compared with measurements. Only its levels passed. The figures are HSE06's, mostly for Si, Ge and GaN, and no gate oxide or silicon nitride was checked.", "levels": "Passed in HSE06 and DD-r²SCAN, and missed in the other two. 55 of 57 were found, and missed by 0.13 eV on average (10% of the gap), and by up to 0.67. DD-r²SCAN's missed by 0.13, HISS's by 0.18 and r²SCAN's by 0.28. Differences within a host missed by 0.14 eV, which is 90% of their mean size, though those over 0.2 eV had the right sign in 93% of pairs. The only three in oxides (Ga₂O₃ and ZnO) were all about 0.4 eV too shallow (34 to 71% of their depth). HSE06's gaps of GaN and AlN are 8% too narrow, and the other hybrids' 5 to 16% too wide. Oxides' gaps may be further off.", "relaxation_energies": "Missed. 20 were too large by 0.17 eV on average (53% of the measured mean), as an offset and not a factor, and the other hybrids' were larger still. In GaN about 0.07 eV of that comes from how the measured ones are defined. Changes within a host were good to 28%, and those over 0.1 eV had the right sign in 96% of pairs. Ten phonon energies were 37% too low, largely as they leave out the ions beyond the cell.", "light": "Missed. All 16 energies were too low, by 0.45 eV on average (17%; DD-r²SCAN's missed by 12% and HISS's by 11%) and by up to 1.3 in ZnO, though changes over 0.2 eV within a host all had the right sign. Ten widths in GaN were within 11% on average, but their order was unreliable.", "cross_sections": "Missed badly. 30 of 44 got a value. The 16 that release under three times their relaxation energy were off by a median factor of 10, and by up to 10⁵. The other 14 were off by a median factor of about 6,000, and by up to 10¹⁰ or more, nearly all too low, as were all 7 at attractive centres.", "barriers": "Missed. The cross-sections' own had a value for only 11, which missed by 0.02 eV on average, or as much as their size. Of the 16 classical barriers on the curves, 8 were under 0.1 eV, and the rest were 0.12 to 2.3 eV. So a high barrier or a small cross-section here doesn't show that the real capture is slow."}, "known_error": "A random sample, of 69 levels of 25 defects, was repeated in HSE06 in a cell about twice as large, at one k-point. In gaps over 2 eV the levels moved by 0.3% of the gap on average, the relaxation energies by 1.5% of their mean and the barriers by 5% of theirs. In narrower gaps those were 1.3%, 7% and 27%, the last mostly in a few cases. Cross-sections typically moved under twofold, but at worst by over 10⁵ (in Ge). By the later, fuller set of those repeats, about one in nine distances between the minima, and one in seven Huang–Rhys factors, moved by 10% or more. Searching 26 crossings in all coordinates changed their barriers by about 20% of their mean, and lowered 5 by over 0.1 eV. In a small cell, VASP's HSE06 repeated 172 sums of the two relaxation energies to 0.3% of their mean in the wider gaps, and to 0.5% in the narrower. In one more it ended in another electronic state, and was 55% higher. A barrier that rests on an extended curve is rough. Searching 61 defects again, with three times the random moves, found a lower state at 7 of their 183 stable charges (4%).", "definitions": "Q is the mass-weighted distance along the straight line from the higher charge's minimum (x = 0) to the lower's (x = 1). A charge's relaxation energy is its energy at the other's structure above its own minimum. Its phonon energy is from the cell's curvature along Q about that minimum, and its Huang–Rhys factor counts the phonons in its relaxation. A barrier on the curves is the least classical energy at which the two states meet, with the carrier at its band's edge. Tunnelling or a crossing off the line can make a real activation energy far lower, and a repulsive centre's field adds to it. Marcus's is (released − λ)²/4λ, for the mean relaxation energy λ, where the two are within twofold. A capture is inverted if it releases more than the final charge's relaxation energy. Light's energies are vertical ones, between the level and that band's edge. They're given where they lie in the gap and both charges keep the carrier on the defect, and don't show that it glows. A width is at half height, for a Gaussian. It takes one vibration along the line for all those in the cell, and so is narrower than they would give wherever soft and stiff ones both take part. A cross-section is for direct capture by many phonons alone, into one final structure, and is the coefficient over √(3kT/m), with the density-of-states mass. It leaves out capture through excited or hydrogen-like states, other vibrations, Auger capture and light, so a real one can be far larger. The carrier is taken to be in its band, though many oxides trap holes by themselves. A host's atom between the sites, with an empty site beside it, has sometimes just swung aside by about 1 Å, with its bonds whole. A small v is a vacancy.", "notes_with_values_in_HSE06_unless_they_name_another_method": ["Some of these results are doubtful; see the notes after them."], "band_gap_eV": {"HSE06": 1.35, "DD-r²SCAN": 1.35, "HISS": 1.72, "r²SCAN": 0.96}, "level_above_valence_band_eV": {"HSE06": 0.87, "DD-r²SCAN": 0.94, "HISS": 1.14, "r²SCAN": 0.73}, "distance_between_the_minima_u½Å": {"HSE06": 3.57, "DD-r²SCAN": 3.53, "HISS": 3.19, "r²SCAN": 3.98}, "longest_move_of_an_atom_Å": {"HSE06": 0.63, "DD-r²SCAN": 0.63, "HISS": 0.57, "r²SCAN": 0.71}, "part_of_each_relaxation_energy_from_ions_beyond_the_cell_eV": 0.01, "states": [{"charge": 1, "net_spin_μB": 1, "structure_in_HSE06": "One Si lies 0.80 Å from a 4-fold site of Ga, with 3 As at 2.35 Å. One Te lies on a 4-fold site of As, with 3 Ga at 2.67 Å and 1 Si at 3.04 Å. Those two atoms are 3.04 Å apart.", "relaxation_energy_eV": {"HSE06": 0.48, "DD-r²SCAN": 0.49, "HISS": 0.52, "r²SCAN": 0.49}, "phonon_energy_meV": {"HSE06": 16, "DD-r²SCAN": 17, "HISS": 18, "r²SCAN": 13}, "Huang_Rhys_factor": {"HSE06": 29.0, "DD-r²SCAN": 29.0, "HISS": 29.0, "r²SCAN": 36.0}}, {"charge": 0, "net_spin_μB": 0, "structure_in_HSE06": "One Si lies between the sites, with 3 As at 2.41 Å and 3 Ga at 2.98 to 2.99 Å. One Te lies on a 4-fold site of As, with 3 Ga at 2.64 Å. A 4-fold site of Ga is empty, 1.43 Å from the Si and 2.24 Å from the Te. Those two atoms are 3.67 Å apart.", "relaxation_is_a_rough_one_from_an_extended_curve_in": "DD-r²SCAN and r²SCAN", "relaxation_energy_eV": {"HSE06": 0.64, "DD-r²SCAN": 0.61, "HISS": 0.63, "r²SCAN": 0.64}, "phonon_energy_meV": {"HSE06": 26, "DD-r²SCAN": 26, "HISS": 27, "r²SCAN": 25}, "Huang_Rhys_factor": {"HSE06": 25.0, "DD-r²SCAN": 23.0, "HISS": 23.0, "r²SCAN": 26.0}}], "electron_capture": {"reaction": "Si_Ga–Te_As(+1) + e⁻ → Si_Ga–Te_As(0)", "centre": "attractive", "energy_released_eV": {"HSE06": 0.48, "DD-r²SCAN": 0.41, "HISS": 0.58, "r²SCAN": 0.23}, "barrier_on_the_curves_eV": {"HSE06": 0.01, "DD-r²SCAN": 0.02, "HISS": 0.0, "r²SCAN": 0.06}, "Marcus's_barrier_eV": {"HSE06": 0.0, "DD-r²SCAN": 0.01, "HISS": 0.0, "r²SCAN": 0.05}, "absorbed_light_that_frees_the_carrier_eV": {"HSE06": 0.97, "DD-r²SCAN": 0.9, "HISS": 1.1, "r²SCAN": 0.72}, "direct_multiphonon_cross_section_at_300_K_cm²": {"HSE06": 4.3e-14, "DD-r²SCAN": 2.8e-14, "HISS": 6.6e-14, "r²SCAN": 3.2e-15}, "its_range_among_the_hybrids_in_decades": 0.4, "in_HSE06": {"coupling_eV_per_u½Å": 0.031, "coupling_taken_at": "Si_Ga–Te_As(0)", "Sommerfeld_factor_at_300_K": 3.2, "coefficient_at_300_K_cm³_per_s": 2.1e-06, "cross_section_cm²": {"150 K": 8.4e-14, "450 K": 2.8e-14}, "its_activation_energy_near_300_K_eV": -0.03}}, "hole_capture": {"reaction": "Si_Ga–Te_As(0) + h⁺ → Si_Ga–Te_As(+1)", "centre": "neutral", "energy_released_eV": {"HSE06": 0.87, "DD-r²SCAN": 0.94, "HISS": 1.14, "r²SCAN": 0.73}, "barrier_on_the_curves_eV": {"HSE06": 0.16, "DD-r²SCAN": 0.22, "HISS": 0.39, "r²SCAN": 0.06}, "Marcus's_barrier_eV": {"HSE06": 0.04, "DD-r²SCAN": 0.07, "HISS": 0.14, "r²SCAN": 0.01}, "emitted_light_eV": {"HSE06": 0.38, "DD-r²SCAN": 0.45, "HISS": 0.62, "r²SCAN": 0.24}, "its_width_at_0_K_eV": {"HSE06": 0.21, "DD-r²SCAN": 0.22, "HISS": 0.24}, "doubts_on_the_cross_section": "With the coupling at Si_Ga–Te_As(0) instead, HSE06 gives 1.7e-17 cm².", "direct_multiphonon_cross_section_at_300_K_cm²": {"HSE06": 2.1e-16, "DD-r²SCAN": 4.5e-17, "HISS": 8.5e-19, "r²SCAN": 3.3e-15}, "its_range_among_the_hybrids_in_decades": 2.4, "in_HSE06": {"coupling_eV_per_u½Å": 0.0098, "coupling_taken_at": "Si_Ga–Te_As(+1)", "Sommerfeld_factor_at_300_K": 1.0, "coefficient_at_300_K_cm³_per_s": 3.2e-09, "cross_section_cm²": {"150 K": 5.2e-17, "450 K": 4.9e-16}, "its_activation_energy_near_300_K_eV": 0.06}}, "agreement_between_methods": {"the_level_lies": {"in the gap's upper half": "HSE06, DD-r²SCAN, HISS and r²SCAN"}, "the_lower_barrier_on_the_curves_is": {"the electron's": "HSE06, DD-r²SCAN and HISS", "neither, within 0.05 eV or both too high": "r²SCAN"}, "the_electron's_capture_is": {"not inverted": "HSE06, DD-r²SCAN, HISS and r²SCAN"}, "the_hole's_capture_is": {"inverted": "HSE06, DD-r²SCAN, HISS and r²SCAN"}, "range_of_λ_among_the_hybrids_as_percent_of_its_mean": 4}, "atoms_in_HSE06": {"orbital_that_takes_the_carrier": "By Löwdin's projections at x = 0.5 and one k-point, which can make like atoms differ, it has 41% on Si1 (mostly p), and 8% on the half of the atoms that is furthest from the defect.", "bonds_and_near_distances_that_change_most_Å_from_+1_to_0": ["Si1–Te1 3.045 → 3.667", "As1–Si1 2.355 → 2.409", "As3–Si1 2.355 → 2.409", "As2–Si1 2.355 → 2.409", "Ga3–Te1 2.669 → 2.637", "Ga2–Te1 2.670 → 2.637"], "columns": "atom | place at x = 0, in Å from the defect's middle | move to x = 1, in Å | moments at x = 0 and 1, in μB | Bader charges likewise", "nearest_atoms": ["Si1 | 0.88 -0.88 0.88 | 0.36 -0.36 0.36 | 0.37 0.00 | 0.95 0.70", "Te1 | -0.88 0.88 -0.88 | 0.00 0.00 0.00 | 0.04 0.00 | -0.58 -0.55", "As1 | 1.87 1.01 1.87 | -0.03 0.00 -0.03 | 0.06 0.00 | -0.87 -0.87", "As2 | 1.87 -1.87 -1.01 | -0.03 0.03 0.00 | 0.06 0.00 | -0.87 -0.87", "As3 | -1.01 -1.87 1.87 | 0.00 0.03 -0.03 | 0.06 0.00 | -0.87 -0.87", "Ga1 | -2.50 -0.49 -2.50 | 0.01 0.04 0.01 | 0.01 0.00 | 0.80 0.80", "Ga2 | -2.50 2.50 0.49 | 0.01 -0.01 -0.04 | 0.01 0.00 | 0.80 0.80", "Ga3 | 0.49 2.50 -2.50 | -0.04 -0.01 0.01 | 0.01 0.00 | 0.80 0.80"]}, "curves_in_HSE06": {"columns": "x | Q in u½Å | the cell's energy in eV above its own minimum, of Si_Ga–Te_As(+1) | of Si_Ga–Te_As(0). Brackets mark a point that the curve leaves out, as one charge's electrons are changing their state there or before it, and a dash one that wasn't obtained.", "points": ["-1.54 | -5.50 | (2.635) | –", "-1.43 | -5.10 | (1.891) | –", "-0.95 | -3.40 | (0.348) | (1.129)", "-0.48 | -1.70 | 0.088 | (0.877)", "0.00 | 0.00 | 0.000 | 0.620", "0.17 | 0.59 | 0.010 | 0.484", "0.33 | 1.19 | 0.042 | 0.343", "0.50 | 1.78 | 0.099 | 0.211", "0.67 | 2.38 | 0.186 | 0.101", "0.83 | 2.97 | 0.308 | 0.027", "1.00 | 3.57 | 0.469 | 0.000", "1.39 | 4.95 | 1.000 | 0.161", "1.74 | 6.21 | 1.654 | 0.595", "2.15 | 7.66 | (2.370) | 1.350", "2.62 | 9.36 | – | 2.387"]}, "host_crystal": {"primitive_cell_Å": ["2.8340 -2.8341 0.0000", "-2.8340 0.0000 -2.8340", "2.8340 2.8341 0.0000"], "supercell_matrix": [[3, 6, 3], [3, 0, 3], [3, 0, -3]], "nearest_image_Å": 17, "means_over_directions_in_r²SCAN": {"optical_permittivity": 11.67, "static_permittivity": 13.6, "mean_longitudinal_optical_phonon_meV": 36}, "masses_of_one_band_and_valley_in_HSE06": {"electron": {"density_of_states": 0.061, "harmonic_mean": 0.061}, "hole": {"density_of_states": 0.58, "harmonic_mean": 0.13}}}, "notes_on_the_results": {"notes_with_values_in_HSE06_unless_they_name_another_method": ["Si_Ga–Te_As(+1) is never the lowest charge (a negative U), by at least 0.25 eV: +2 and 0 are equal at 1.11 eV from the valence band's edge.", "In Si_Ga–Te_As(0), Si has left its site.", "In the search for starts this pair at +1 and 0 lay above its separated parts at every Fermi level, so there it isn't bound, and would last only while they can't move.", "In HSE06, DD-r²SCAN and r²SCAN an atom moves by over 0.6 Å, so one straight vibration describes the change only roughly.", "In this host bonds that should be equal can come out slightly unequal. "]}, "run_times": ["HSE06 relaxation and search for lower electronic states in our DFT code, 3 runs (216 atoms): 32 to 40 s each on one H100.", "HSE06 in our DFT code: both charges' relaxations, the points of both curves, and the searches for lower electronic states (216 atoms): 317 s on one H100.", "HSE06 relaxation of the perfect supercell, and band edges in the primitive cell, in our DFT code (216 atoms): 13 s on one H200.", "HSE06 electron–phonon couplings with the band edges in our DFT code (216 atoms): 185 s on one H100.", "DD-r²SCAN in our DFT code: both charges' relaxations, the points of both curves, and the searches for lower electronic states (216 atoms): 440 s on one H100.", "DD-r²SCAN relaxation of the perfect supercell, and band edges in the primitive cell, in our DFT code (216 atoms): 17 s on one H100.", "HISS in our DFT code: both charges' relaxations, the points of both curves, and the searches for lower electronic states (216 atoms): 367 s on one H100.", "HISS relaxation of the perfect supercell, and band edges in the primitive cell, in our DFT code (216 atoms): 24 s on one H100.", "r²SCAN in our DFT code: both charges' relaxations, the points of both curves, and the searches for lower electronic states (216 atoms): 2,568 s on 32 vCPUs (AMD EPYC 9755).", "r²SCAN relaxation of the perfect supercell, and band edges in the primitive cell, in our DFT code (216 atoms): 34 s on 32 vCPUs (AMD EPYC)."]}